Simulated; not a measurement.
{"formula": "RbTh2(PO4)3", "space_group": "C2/c", "property": "orbital make-up of the electronic states", "method": {"name": "r²SCAN, with Löwdin's projections of the states", "program": "our DFT code", "known_error": "In our tests on 61 crystals, our DFT code and VASP agreed within 0.05 eV on a centre and 1 point on a share nine times in ten, but another choice of orbitals often changes a share by 10 to 60% of itself, and typically moves a centre by 0.1 eV, or by 0.3 for an early metal's d and 0.7 for a metal's p."}, "notes": ["Our DFT code projects the states on free atoms' orbitals, made orthogonal by Löwdin's method, and our own script averages over energy, so counts and shares are approximate.", "A shell's centre is the mean energy of the middle 80% of its filled states, over all its element's atoms, and its marks are the means around their 10% and 90% points. Its count includes its share of the bonds, so a formally empty shell has one too.", "What a shell has below the lowest energy that is counted, as in the 2s bands of N, O and F, is left out, so its count can be short.", "Energies are from the valence-band top, and states are counted down to −12 eV, or −17 for Rb 4p. A shell may have gaps between its marks, so its centre is a mean and needn't be a level. Weight in a distant band can pull a mark far out, and the centre too.", "The shares of the highest filled and the lowest empty state are means over any states that are degenerate with them. Those within 0.3 eV can differ, since a flatter band nearby can outweigh that state.", "In reality the 5f states of Th are much changed by spin–orbit coupling and by correlation, which are left out, so their figures are only a rough guide.", "The rest of the states lies in shells that aren't named, such as most elements' outer s, or in no orbital, as between the atoms. Most metals' empty p shells aren't projected on, so their neighbours' counts and shares take in part of that weight.", "The d shell of Th is wide enough to take in part of the neighbours' states, so its weight in the filled states can be too high.", "The f shell of Th is empty in the free atom, so its count is mixed in from other states, and its weight in the filled states depends much on the projection.", "r²SCAN puts the empty f levels of Th too low, so their share of the lowest empty states can be too high.", "These states are calculated without spin–orbit coupling, which would split Rb 4p, Th 5f and Th 6d.", "The remaining notes are on the crystal's structure and ground state.", "The gap in r²SCAN is typically 20 to 30% too narrow, by our tests."], "values": {"filled_shells": {"Rb 4p": {"electrons_per_atom": 6.0, "centre_eV": -7.98, "lower_mark_eV": -8.1, "upper_mark_eV": -7.3}, "Th 6d": {"electrons_per_atom": 1.3, "centre_eV": -3.74, "lower_mark_eV": -6.5, "upper_mark_eV": -1.2}, "Th 5f": {"electrons_per_atom": 0.5, "centre_eV": -2.41, "lower_mark_eV": -5.5, "upper_mark_eV": -0.6}, "P 3p": {"electrons_per_atom": 1.0, "centre_eV": -4.88, "lower_mark_eV": -5.6, "upper_mark_eV": -3.0}, "O 2p": {"electrons_per_atom": 4.9, "centre_eV": -2.55, "lower_mark_eV": -5.7, "upper_mark_eV": -0.5}}, "shares_within_0.3_eV_of_the_valence_band_top_percent": {"O 2p": 96, "Th 5f": 1, "Th 6d": 1, "the rest": 2}, "shares_within_0.3_eV_of_the_conduction_band_bottom_percent": {"Th 5f": 93, "Th 6d": 3, "O 2p": 2, "the rest": 2}, "shares_of_the_highest_filled_state_percent": {"O 2p": 97, "Th 5f": 1, "Th 6d": 1, "the rest": 2}, "shares_of_the_lowest_empty_state_percent": {"Th 5f": 94, "Th 6d": 2, "O 2p": 1, "the rest": 2}}, "structure": {"cell": {"a": 17.826, "b": 6.913, "c": 8.164, "beta": 102.45}, "sites": [["Rb", "4e", 0, 0.0947, 0.25], ["Th", "8f", 0.1542, 0.4067, 0.0331], ["P", "4e", 0, 0.5957, 0.25], ["P", "8f", 0.1915, 0.0899, 0.6822], ["O", "8f", 0.0264, 0.2841, 0.9099], ["O", "8f", 0.0715, 0.47, 0.2443], ["O", "8f", 0.1444, 0.0953, 0.1517], ["O", "8f", 0.1547, 0.2546, 0.5697], ["O", "8f", 0.2035, 0.1518, 0.8701], ["O", "8f", 0.224, 0.4496, 0.3302]], "relaxed_in": "r²SCAN", "starting_structure": "a calculated one from the Materials Project"}, "ground_state": {"method": "r²SCAN", "program": "our DFT code", "energy_above_hull_meV_per_atom": 0, "magnetic_order": "none"}, "notes_on_the_results": {"notes": ["The highest energy at which Rb 4p holds most of the states is −7.77 eV, with no empty range between that and the next filled states."]}, "run_times": {"this_property": ["Our DFT code, r²SCAN single point with density of states (36 atoms, 4×4×4 k-mesh, 567-point k-mesh for the density of states): 1.8 min on 16 vCPUs (AMD EPYC)."]}}